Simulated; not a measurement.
{"material": "A monolayer of Ga₂Se₂Te (Se–Ga–Te–Ga–Se from the bottom), of α-In₂Se₃'s type", "method": "Plane-wave PAW DFT in VASP, with static nuclei and a dipole correction, for a free-standing layer. It's relaxed in r²SCAN+rVV10 at 600 eV and 9×9 k-points, and everything is relaxed again in each of r²SCAN, PBEsol and LDA. In r²SCAN+rVV10, r²SCAN, PBEsol and LDA, in which some of its forms have small gaps, the energies of its path and forms are instead from single points on those structures, with 18×18 k-points. The search's forms have no such points. The polar form's lattice is relaxed. HSE06 gives single points on the r²SCAN+rVV10 structures, at 350 eV and 6×6 k-points. Levels are generalised Kohn–Sham ones, on the mesh and the lines of symmetry, or for HSE06 on its mesh and at the main method's edges and valleys. Spin–orbit coupling is left out unless it's named, and starts with spin were tried in r²SCAN+rVV10. The layer's type of structure is assumed, and it may never have been made in that form. The polar form is tested by shaking it and relaxing it again without symmetry, in one cell. A reversal is the same in every cell, on the polar form's lattice. Its path is a climbing-image elastic band without symmetry, by way of the lowest of several forms that lie midway between the polarities. Any other of those that lies under that band's top gets a band too, and the lowest top, to within 1%, is the barrier. It's tested for a lower way beside it, by its curvatures or, if it's a midway form, by a shake. HSE06's barrier is only the highest of its energies at the summits and wells of r²SCAN+rVV10's path, and not its own saddle's. Real layers switch by nuclei and moving walls, so the barrier gives no coercive field or Curie temperature. Where a gap is closed, or so small that the smearing lets charge cross it, those k-points are too few. So unless a doubt says otherwise, the levels there, and any step and moved electrons, are from single points with 30×30 k-points and a smearing of 0.01 eV. Those points aren't used for the structures, energies or paths. The FFT grids are set by hand, so that compared runs share them, and VASP warns wherever one is under its accurate size.", "definitions": "The cell is hexagonal, with 5 atoms. In the polar form the planes are stacked as AbBcA from the bottom, so that the lower metal is fourfold and the upper one sixfold, and reversal swaps those. The polar shift is the middle anion's height over the metals' mean. A metal counts as sixfold if its second distance to that anion is under 1.38 times its first, unless both metals' are over 1.3 times and they have slid over 0.3 of the lattice constant from the stacking AbCaB. The potential's step is the electrostatic potential in the vacuum above less that below, and so is positive where the dipole points up. An electron's vacuum level is that much higher below than above. The polarisation is the dipole per area, which is ε₀ times the step.", "known_errors": ["Against measurements, r²SCAN+rVV10's mean absolute error, as a share of their mean, is 0.4% for lattice constants (16 values; 8% in changes between like cases, with 15 of 16 the right way; mark met); 21% for polar displacements in the types of NbOI₂ and CuInP₂S₆ (8 values, mostly too low; 33% in changes between like cases, with 5 of 5 the right way; mark missed); 5% for the metals' pairing in NbOI₂'s type (3 values, mostly too high; 16% in changes between like cases, with 3 of 3 the right way; mark met); and it's right on whether one cell is polar, antipolar or centred for 17 of 17 compounds (mark met). The marks are our own, and were set beforehand. Nearly all those measurements are of bulk crystals, and some at room temperature. They don't include the lattices of SnS, SnSe, GeS or GeSe, on which the methods differ far more.", "Polarisations and barriers weren't checked against measurements. In an early sample of these monolayers, r²SCAN+rVV10's barriers differ from the RPA's by 4.6% (4 cases, mostly above, and 8% at worst). A barrier depends steeply on the lattice. Repeats with other shakes and four times the search found no lower form, and moved the relaxed barriers by up to 0.2 meV a cell in SnS, GeSe and In₂Se₃, and 2.5 meV (0.9%) in CuInP₂S₆.", "In an early sample, Quantum ESPRESSO differs from VASP by 0.1% (2 cases, mostly below, and 0.8% at worst) in the polarisation, and 3.0% (2 cases, and 47% at worst) in the barrier. Each such percentage is the sum of the differences' sizes over the sum of the values'. A later case can differ by more than the sample's worst.", "Band edges and gaps weren't checked against measurements. These methods' gaps, HSE06's included, are usually under a free layer's quasiparticle gap."], "doubts": ["Some of these results are doubtful; see the notes after them."], "verdict": {"r²SCAN+rVV10": "The polar form is unstable. When shaken it falls by 0.8 meV a cell, to a form whose shift is 0.37 Å in size. So no barrier is given.", "r²SCAN": "The polar form is unstable. When shaken it falls by 0.9 meV a cell, to a form whose shift is 0.37 Å in size. So no barrier is given.", "PBEsol": "The polar form is unstable. When shaken it falls by 48.4 meV a cell, to a form whose shift is 0.08 Å in size. So no barrier is given.", "LDA": "The polar form is unstable. So no barrier is given.", "methods_agree_on_whether_it_has_a_stable_polar_form": "yes"}, "form_relaxed_from_a_polar_start": {"r²SCAN+rVV10": {"lattice_A": [3.861], "thickness_A": 6.63, "polar_shift_A": 0.38}, "r²SCAN": {"lattice_A": [3.879], "thickness_A": 6.63, "polar_shift_A": 0.382}, "PBEsol": {"lattice_A": [3.846], "thickness_A": 6.66, "polar_shift_A": 0.384}, "LDA": {"lattice_A": [3.79], "thickness_A": 6.69, "polar_shift_A": 0.349}, "r²SCAN+rVV10_bonds_A": ["Ga: 3 Se at 2.49, 1 Te at 2.54", "Ga: 3 Se at 2.54, 3 Te at 2.85"], "polarisation_pC_per_m": {"r²SCAN+rVV10": -9.63, "r²SCAN": -9.52, "PBEsol": -8.15, "LDA": -7.73, "HSE06": -9.98}, "potential's_step_V": {"r²SCAN+rVV10": -1.088, "r²SCAN": -1.075, "PBEsol": -0.92, "LDA": -0.873, "HSE06": -1.127}, "gap_eV": {"r²SCAN+rVV10": 0.127, "r²SCAN": 0.114, "PBEsol": -0.047, "PBEsol with spin–orbit coupling": -0.135, "LDA": -0.274, "HSE06": 0.447}, "valence_and_conduction_edges_against_the_vacuum_above_eV": {"r²SCAN+rVV10": [-5.347, -5.22], "r²SCAN": [-5.37, -5.256], "PBEsol": [-5.021, -5.067], "PBEsol with spin–orbit coupling": [-4.933, -5.068], "LDA": [-4.97, -5.245], "HSE06": [-5.525, -5.078]}, "their_places": {"r²SCAN+rVV10": ["Γ", "Γ"], "PBEsol with spin–orbit coupling": ["0.11 of the way from Γ to K", "0.96 of the way from Γ to M"], "HSE06": ["Γ", "Γ"]}}, "other_forms'_energies_on_that_lattice_meV_per_cell": {"with sixfold metals and the middle anion centred (AbCaB)": {"r²SCAN+rVV10": 204.64, "r²SCAN": 259.74, "PBEsol": 66.68, "HSE06": 277.74}, "with both metals fourfold": {"r²SCAN+rVV10": -80.39, "r²SCAN": -97.62, "PBEsol": -50.14}, "with one fourfold metal, as in the polar form, but sheared": {"r²SCAN+rVV10": -4.1, "r²SCAN": -3.81}, "polar, but stacked as AbBaC": {"r²SCAN+rVV10": -1.09, "r²SCAN": -2.14, "LDA": 2.5}, "with sixfold metals and the middle anion off-centre": {"PBEsol": 6.22}}, "other_forms'_energies_on_their_own_lattices_meV_per_cell": {"with sixfold metals and the middle anion centred (AbCaB)": {"r²SCAN+rVV10": 140.49, "r²SCAN": 194.04, "PBEsol": 0.04}, "with both metals fourfold": {"r²SCAN+rVV10": -84.58, "r²SCAN": -102.49, "PBEsol": -51.77}, "with one fourfold metal, as in the polar form, but sheared": {"r²SCAN+rVV10": -7.93, "r²SCAN": -7.72}, "polar, but stacked as AbBaC": {"r²SCAN+rVV10": -1.35, "r²SCAN": -2.39, "LDA": 2.12}, "with sixfold metals and the middle anion off-centre": {"PBEsol": -3.64}}, "other_forms_in_larger_cells": {"search": "The learned potential PET-MAD relaxed 96 shaken starts in cells of 1×1, 2×1, 1×2, 3×1 and 2×2, on the polar form's lattice. r²SCAN+rVV10 then roughly relaxed its lowest other forms, which can lead back to one that is listed above.", "r²SCAN+rVV10": [{"cell": "2×2", "energy_over_the_polar_form_meV_per_cell": -152.0, "space_group_within_0.1_A": "P1", "size_of_its_step_V": 0.41, "thickness_A": 7.27}, {"cell": "1×2", "energy_over_the_polar_form_meV_per_cell": -152.0, "space_group_within_0.1_A": "P2_1", "size_of_its_step_V": 0.0, "thickness_A": 9.09}]}, "r²SCAN+rVV10_structure_relaxed_from_a_polar_start": {"cell_A": [[3.3436, -1.9304, 0.0], [3.3436, 1.9304, 0.0], [0.0, 0.0, 21.0]], "fractional_positions": {"Se": "0.0000 0.0000 0.3421; 0.0000 0.0000 0.6579", "Ga": "0.3333 0.3333 0.3947; 0.6667 0.6667 0.6000", "Te": "0.3333 0.3333 0.5155"}}, "notes_on_the_results": {"doubts": ["In r²SCAN+rVV10, r²SCAN, PBEsol, PBEsol with spin–orbit coupling and LDA the gap of the relaxed form is under 0.15 eV, or closed (bands that overlap can show as a negative gap, or as a small positive one). So small a gap is rough, since the k-mesh and the smearing can move it by a few hundredths of an eV or more.", "In r²SCAN+rVV10, r²SCAN, PBEsol and LDA the gap closes with no polar shift or at the top, so those energies depend more on the k-mesh."]}, "run_times": ["r²SCAN+rVV10 relaxation in VASP, 6 runs (5 atoms): 298 to 763 s each on 8 vCPUs (AMD EPYC, Intel Xeon).", "r²SCAN+rVV10 single point and bands in VASP (5 atoms): 131 s on 16 vCPUs (Intel Xeon).", "r²SCAN+rVV10 relaxation in VASP, 8 runs (5 atoms): 228 to 1,810 s each on 16 vCPUs (AMD EPYC, Intel Xeon).", "r²SCAN+rVV10 single points in VASP, 7 runs (5 to 20 atoms): 82 to 454 s each on 16 vCPUs (AMD EPYC, Intel Xeon).", "r²SCAN+rVV10 single points in VASP, 7 runs (5 atoms): 93 to 237 s each on 32 vCPUs (AMD EPYC, Intel Xeon).", "r²SCAN relaxation in VASP, 5 runs (5 atoms): 169 to 324 s each on 8 vCPUs (AMD EPYC).", "r²SCAN single point and bands in VASP (5 atoms): 67 s on 16 vCPUs (AMD EPYC).", "r²SCAN relaxation in VASP, 8 runs (5 atoms): 236 to 1,814 s each on 16 vCPUs (AMD EPYC).", "r²SCAN single points in VASP, 5 runs (5 atoms): 62 to 98 s each on 16 vCPUs (AMD EPYC, Intel Xeon).", "r²SCAN single points in VASP, 7 runs (5 atoms): 90 to 360 s each on 32 vCPUs (AMD EPYC, Intel Xeon).", "PBEsol relaxation in VASP, 12 runs (5 atoms): 71 to 1,474 s each on 8 vCPUs (AMD EPYC).", "PBEsol single point and bands in VASP (5 atoms): 47 s on 8 vCPUs (Intel Xeon).", "PBEsol single point and bands with spin–orbit coupling in VASP (5 atoms): 1,383 s on 16 vCPUs (AMD EPYC).", "PBEsol single point and bands in VASP (5 atoms): 210 s on 32 vCPUs (Intel Xeon).", "PBEsol single point and bands with spin–orbit coupling in VASP (5 atoms): 390 s on 32 vCPUs (AMD EPYC).", "PBEsol single points in VASP, 5 runs (5 atoms): 38 to 82 s each on 8 vCPUs (AMD EPYC, Intel Xeon).", "PBEsol single points in VASP (5 atoms): 62 s on 32 vCPUs (Intel Xeon).", "PBEsol single points in VASP, 6 runs (5 atoms): 65 to 81 s each on 16 vCPUs (AMD EPYC, Intel Xeon).", "LDA relaxation in VASP, 12 runs (5 atoms): 64 to 1,808 s each on 8 vCPUs (AMD EPYC, Intel Xeon).", "LDA single point and bands in VASP (5 atoms): 52 s on 8 vCPUs (AMD EPYC).", "LDA single point and bands in VASP (5 atoms): 54 s on 32 vCPUs (AMD EPYC).", "LDA single points in VASP, 5 runs (5 atoms): 38 to 80 s each on 8 vCPUs (AMD EPYC, Intel Xeon).", "LDA single points in VASP (5 atoms): 55 s on 32 vCPUs (Intel Xeon).", "LDA single points in VASP, 6 runs (5 atoms): 56 to 88 s each on 16 vCPUs (AMD EPYC, Intel Xeon).", "HSE06 single point in VASP, 2 runs (5 atoms): 146 to 154 s each on 32 vCPUs (AMD EPYC).", "r²SCAN+rVV10 single points with spin in VASP (5 atoms): 767 s on 8 vCPUs (AMD EPYC).", "a search for other forms with the learned potential PET-MAD (20 atoms): 139 s on 16 vCPUs (Intel Xeon).", "r²SCAN+rVV10 relaxation in VASP, 2 runs (10 to 20 atoms): 496 to 3,319 s each on 32 vCPUs (AMD EPYC)."]}